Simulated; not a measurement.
{"formula": "Co6NiRh", "space_group": "Amm2", "property": "Bader charges", "method": {"name": "r²SCAN, with Bader's analysis of the density", "program": "our DFT code", "known_error": "In our tests on over 100 crystals, our DFT code's and VASP's mean charges of an element differed by 0.01 e in the median, and by about 0.3 e at most, in perchlorates, where our DFT code's match a calculation with all the electrons."}, "notes": ["Sites are numbered by element in the order of the structure's list, and are given only where an element's atoms differ by 0.05 e or more.", "A Bader charge is not an oxidation state: in a salt it's usually smaller, and in an alloy it also counts how the atoms share the space.", "Our own script averages the atoms' charges, and gives any maximum of the density on a bond between two like atoms of a non-metal or metalloid to those atoms.", "Electrons between the atoms, as in an electride, count as an atom's unless the density has a maximum there.", "The remaining notes are on the crystal's structure and ground state.", "r²SCAN puts the magnetic metals Cr, Fe and Co too low in energy beside many of their compounds, so one that has been made can seem unstable, most of all where that element is among its competing phases.", "r²SCAN can give a metal moments that are too large, or that the real one lacks, and can choose the wrong order."], "caution": "The crystal's structure or ground state is in some doubt; see the notes after the results.", "structure": {"cell": {"a": 3.524, "b": 7.153, "c": 7.168}, "sites": [["Co", "2a", 0, 0, 0], ["Co", "2b", 0.5, 0, 0.2441], ["Co", "4d", 0, 0.2426, 0.2426], ["Co", "4e", 0.5, 0.2497, 0.994], ["Ni", "2a", 0, 0, 0.4859], ["Rh", "2b", 0.5, 0, 0.7428]], "relaxed_in": "r²SCAN", "starting_structure": "a calculated one from the Alexandria database"}, "values": {"mean_charges_e": {"Co": 0.11, "Ni": -0.13, "Rh": -0.53}, "charges_of_unlike_sites_e": {"Co1": 0.07, "Co2": 0.03, "Co3": 0.14, "Co4": 0.14}, "mean_basin_volumes_Å3": {"Co": 10.7, "Ni": 11.0, "Rh": 14.9}}, "ground_state": {"method": "r²SCAN", "program": "our DFT code", "energy_above_hull_meV_per_atom": 32, "magnetic_order": "ferromagnetic"}, "notes_on_the_results": {"notes": ["The remaining notes are on the crystal's structure and ground state.", "The ground state leaves out spin–orbit coupling, which is strong on Rh, and can change or remove the moments, and with them the order and any gap."]}, "run_times": {"this_property": ["Our DFT code, r²SCAN single point with Bader charges (8 atoms, 1,008 k-points, spin-polarised): 1.8 min on 16 vCPUs (Intel Xeon)."]}}